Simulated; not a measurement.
{"formula": "La2Ni4ZnSb3", "space_group": "P-4m2", "property": "plasma frequency and Fermi velocity", "method": {"name": "r²SCAN", "program": "The DFT code and BoltzTraP2 26.3.1", "known_error": "In our tests on 28 metals, its plasma frequencies missed the measured ones by 13% in the median and were mostly too high, most of all in the magnets Fe and FeSn, at 1.7 and 2.6 times the measured."}, "notes": ["BoltzTraP2 interpolated the bands from 276 irreducible k-points. The sums over the Fermi surface are at 300 K, without spin–orbit coupling. The plasma frequency is Drude's, unscreened. All electrons are taken to have one mean free path λ, which isn't calculated. Correlations that make electrons heavier are left out."], "structure": {"cell": {"a": 4.38, "c": 10.076}, "sites": [["La", "2g", 0, 0.5, 0.2453], ["Ni", "1a", 0, 0, 0], ["Ni", "1b", 0.5, 0.5, 0], ["Ni", "2g", 0, 0.5, 0.6203], ["Zn", "1c", 0.5, 0.5, 0.5], ["Sb", "1d", 0, 0, 0.5], ["Sb", "2g", 0, 0.5, 0.87]], "relaxed_in": "r²SCAN", "starting_structure": "a calculated one from the Alexandria database"}, "values": {"plasma_frequency_eV": 3.6, "rms_fermi_velocity_1e5_m_per_s": 4.3, "resistivity_times_mean_free_path_1e-16_ohm_m2": 17.3, "lowest_plasma_frequency_eV": 2.79, "highest_plasma_frequency_eV": 3.95, "resistivity_times_mean_free_path_along_best_axis_1e-16_ohm_m2": 14.1, "resistivity_times_mean_free_path_along_worst_axis_1e-16_ohm_m2": 32.3}, "ground_state": {"method": "r²SCAN", "program": "dft", "energy_above_hull_meV_per_atom": 18, "magnetic_order": "none"}, "notes_on_the_results": {"notes": ["The plasma frequency is 3.95 eV in the ab plane and 2.79 along c, with a root mean square of 3.60. On their own k-mesh, these sums have 0.52 states per eV and atom at the Fermi level.", "The resistivity times λ is 14.1 × 10⁻¹⁶ Ω m² in the ab plane and 32.3 along c, with a harmonic mean of 17.3."]}, "run_times": {"this_property": ["r²SCAN single point with band energies (10 atoms, 256 k-points, bands at 50 k-points): 28 s on 4 vCPUs (AMD EPYC).", "r²SCAN single point with band energies, 4 runs (10 atoms, 256 k-points): from 15 s (bands at 126 k-points) to 44 s (bands at 320 k-points) on 16 vCPUs (AMD EPYC), summing to 2.0 min.", "BoltzTraP2, band interpolation and Boltzmann transport, 3 runs (10 atoms, 6 bands): from 3 s (50 irreducible k-points) to 4 s (276 irreducible k-points) on 4 vCPUs (AMD EPYC), summing to 10 s.", "Together these used 34 vCPU-minutes."]}}